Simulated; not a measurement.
{"formula": "Sr2FePuO6", "space_group": "P2_1/c", "property": "effective masses", "method": {"name": "r²SCAN+U without spin–orbit coupling or phonons, as the bare bands' conductivity masses, averaged over each edge's carriers at 300 K", "program": "The DFT code and BoltzTraP2 26.3.1"}, "notes": ["A carrier's mass is the harmonic mean over directions.", "The distance to the next band is the least at one k-point, among the states within 0.1 eV of the edge.", "A density-of-states mass is that of one band with both spins which would hold as many carriers.", "The moments are held in their order, which a real crystal may have lost at 300 K. Another order, even of nearly the same energy, can halve or double a heavy mass.", "Values are capped at 50 mₑ. A heavier mass is only rough, and the interpolation's noise can make it far too light.", "These masses can depend strongly on the U, and with the same U two codes differed by a quarter in one of our tests. Real carriers in such a crystal may hop as small polarons, which are left out.", "In reality an actinide's 5f bands are much changed by spin–orbit coupling and by correlation, which are left out, so the figures for any edge that is made of them are only a rough guide.", "Coordinates of k are in the reciprocal axes of the conventional cell.", "The remaining notes are on the crystal's structure and ground state.", "A partly filled 5f shell has several states in r²SCAN, and a calculation can end in one that is up to 0.1 eV per atom above the lowest, with another gap and another ranking of the magnetic orders.", "r²SCAN puts the filled 5f levels of plutonium too high and the empty ones too low, so the real gap may be much wider than r²SCAN's, as it was by 1.5 to 2 eV in our tests of three dioxides.", "r²SCAN+U can choose the wrong magnetic order, or give one to a crystal that really has none."], "caution": "Some of these results are doubtful; see the notes after them.", "structure": {"cell": {"a": 5.77, "b": 5.777, "c": 9.971, "beta": 125.14}, "sites": [["Sr", "4e", 0.2425, 0.0298, 0.7488], ["Fe", "2a", 0, 0, 0], ["Pu", "2d", 0.5, 0, 0.5], ["O", "4e", 0.1754, 0.2226, 0.4643], ["O", "4e", 0.2384, 0.7116, 0.463], ["O", "4e", 0.3119, 0.0136, 0.2431]], "relaxed_in": "r²SCAN+U (U = 2.5 eV on Fe)", "starting_structure": "a calculated one from the Alexandria database"}, "values": {"electron_mass_mₑ": "over 50", "electron_masses_by_direction_mₑ": {"at 15° from [10−1]": 44, "along b": "over 50", "at 21° from [101]": "over 50"}, "electron_density_of_states_mass_mₑ": 18, "effective_density_of_conduction_states_at_300_K_per_cm3": 2e+21, "conduction_bottom_at": "zone-boundary point k = (0.5, 0.5, −0.5)", "distance_to_the_next_conduction_band_of_its_spin_eV": 0.0, "distance_to_the_conduction_bottom_of_the_other_spin_eV": 0.51, "hole_mass_mₑ": 3.1, "hole_masses_by_direction_mₑ": {"at 9° from the normal to the ab plane": 2.0, "along b": 3.4, "at 9° from a": 6.6}, "hole_density_of_states_mass_mₑ": 2.1, "effective_density_of_valence_states_at_300_K_per_cm3": 7.7e+19, "valence_top_at": "zone-boundary point k = (0.5, 0, 0)", "distance_to_the_next_valence_band_of_its_spin_eV": 0.01, "distance_to_the_valence_top_of_the_other_spin_eV": 1.32}, "ground_state": {"method": "r²SCAN+U", "program": "dft", "energy_above_hull_meV_per_atom": 24, "magnetic_order": "ferromagnetic"}, "notes_on_the_results": {"notes": ["Electrons, whose edge lies at the zone-boundary point k = (0.5, 0.5, −0.5): 43.5 mₑ at 15° from [10−1], 87 along b and 98 at 21° from [101], with a harmonic mean of 67. Their density-of-states mass, that of one band with both spins which would hold as many carriers as all their valleys do, is 18.3 mₑ. Two bands of one spin meet at the edge, to within 5 meV. The other spin's edge lies about 0.51 eV higher.", "The gap of these bands, 1.00 eV, is well under HSE06's, 2.68, so their edges may be other states than the real ones, or have other shapes.", "The remaining notes are on the crystal's structure and ground state.", "The ground state's moments on plutonium are the spins alone, without the orbital moments that spin–orbit coupling brings. The real moments on plutonium, and their order, may be quite different, or they may vanish."], "on_the_method": {"known_error": "We have no test on magnets or on bands as narrow as its electrons' and holes', whose masses depend strongly on the functional and the U, and whose real carriers often hop as small polarons."}}, "run_times": {"this_property": ["r²SCAN+U single point with band energies, 5 runs (20 atoms, 160 k-points, spin-polarised): from 2.7 min (bands at 96 k-points) to 5.5 min (bands at 320 k-points) on 16 vCPUs (Intel Xeon), summing to 18 min.", "BoltzTraP2, band interpolation and Boltzmann transport (20 atoms, 8 bands, 414 irreducible k-points): 9 s on 4 vCPUs (Intel Xeon).", "Together these used 4.9 vCPU-hours."]}}